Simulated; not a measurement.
{"formula": "Ca2Zr3O8", "space_group": "C2/m", "property": "point defect", "of": {"defect": "Li on Ca's site"}, "method": {"name": "r²SCAN supercell at one k-point, searched from several starting structures in PBEsol, corrected for its size, and set against HSE06's band edges", "program": "VASP 6.6.1, with our DFT code for the band edges and the permittivity, and pydefect 0.10.1 for the correction", "known_error": "Twenty-four acceptors' levels were 0.26 eV from measured ones on average, and mostly too deep, and localised holes were up to 0.8 eV too deep; formation energies were 0.5 eV off for Schottky and Frenkel pairs, nearly all in halides, and a like calculation of neutral oxygen vacancies was 0.8 eV off."}, "notes": ["Charges from +1 to −1 were calculated, in a supercell of 65 atoms whose images lie 9.7 Å apart. There, at one mean-value k-point, away from Γ, VASP relaxed nine defect structures with PBEsol, and then, with r²SCAN, the best at each charge that the defect held. A relaxation stops, often at its first step in the second functional, once it is predicted to gain under 4 meV more in the first or 8 meV in the second, and that gain is counted. One that runs out of steps may have up to 50 meV left. The size correction (after Kumagai and Oba) uses a static permittivity of 10.7 to 19.2 by axis.", "The remaining notes are on the crystal's structure and ground state.", "The gap in r²SCAN is typically 20 to 30% too narrow, by our tests."], "caution": "Some of these results are doubtful; see the notes after them.", "values": {"host_band_gap_eV": 5.39, "stable_charges": [0, -1], "further_charges_may_be_stable": true, "transition_levels": [{"charges": "0/-1", "above_valence_band_eV": 1.21, "below_conduction_band_eV": 4.18, "kind": "hole localised at the defect"}], "formation_energy_with_fermi_level_at_valence_band_top_eV": {"+1": 2.75, "0": 2.37, "-1": 3.58}, "formation_energy_with_fermi_level_in_mid_gap_eV": 0.88, "growth_for_these_energies": {"favours_the_defect": "most", "chemical_potentials_from_elements_at_0_K_eV": {"Li": -2.7, "Ca": -5.63}, "in_equilibrium_with": ["the phases into which the crystal would decompose, in its place", "O₂ gas at 1000 K and 1 bar", "solid Ca₂Zr₇O₁₆ (structure by analogy)", "solid CaZrO₃ from the Materials Project", "solid Li₂ZrO₃ from the Materials Project"]}, "unpaired_electrons": {"0": 1, "-1": 0}, "capture_of_a_carrier": {"charge_before": 0, "captures": "electron", "zero_phonon_line_eV": 4.19, "relaxation_energy_eV": 1.41, "mean_phonon_energy_meV": 52, "huang_rhys_factor": 27.2, "classical_barrier_to_nonradiative_capture_eV": 1.36, "emission_peak_if_radiative_eV": 2.77, "emission_width_at_300_K_eV": 0.73}}, "structure": {"cell": {"a": 11.301, "b": 6.514, "c": 5.422, "beta": 111.2}, "sites": [["Ca", "4i", 0.2799, 0, 0.849], ["Zr", "2a", 0, 0, 0], ["Zr", "4h", 0, 0.2639, 0.5], ["O", "4i", 0.1017, 0, 0.4138], ["O", "4i", 0.3968, 0, 0.5687], ["O", "8j", 0.1109, 0.2185, 0.8974]], "relaxed_in": "r²SCAN", "starting_structure": "a calculated one from the Open Quantum Materials Database"}, "ground_state": {"method": "r²SCAN", "program": "our DFT code", "energy_above_hull_meV_per_atom": 59, "magnetic_order": "none"}, "notes_on_the_results": {"notes": ["Aligned by the mean electrostatic potential, HSE06's valence-band top lies 0.72 eV below r²SCAN's, and its conduction-band bottom 0.36 eV above r²SCAN's, whose gap is 4.32 eV with the supercell's settings. Unless it is said below, a deep level stays put while those edges move, so its depth changes by that edge's shift.", "At the level (0/−1) the hole is localised on a single O (one with 1 Ca and 2 Zr neighbours). Its energy is taken from the orbital that it empties, in the distorted cell with that orbital filled, since r²SCAN would spread it out, and moves with the valence-band top from r²SCAN to HSE06. It isn't known whether the defect can turn positive, since no starting structure put a second hole into the first one's distortion.", "At a charge of −1, it has 3 O at 2.00 to 2.10 Å, where Ca had 6 O at 2.35 to 2.49 Å (of which 3 O are now 3.12 to 3.21 Å away), and lies 0.7 Å off the site. At a charge of 0 the defect has the localised hole. 76% of its orbital is on one O, with 8% on another O nearby. The first O's 2 bonds to Zr, of 2.05 Å, lengthen by 0.18 Å, and its bond to Ca, of 2.29 Å, lengthens by 0.05 Å.", "At a charge of +1 it or the atoms near it can rearrange, but the best such structure that was found misses being stable by 0.38 eV where it comes nearest: it has 4 O at 2.15 to 2.30 Å, where Ca had 6 O at 2.35 to 2.49 Å (of which 2 O are now 2.99 to 3.73 Å away), and lies 0.7 Å off the site, and two O have formed a bond of 1.57 Å.", "These energies put the crystal 59 meV per atom above its competing phases of other formulas, so it is taken as level with them, which narrows the chemical potentials' range or fixes them.", "At a charge of 0 the defect can capture an electron from the conduction-band bottom, which frees 4.19 eV. The atoms then move, by 2.8 amu^½ Å in mass-weighted distance, and give 1.41 eV to phonons, so the emission peaks at 2.77 eV. Of that relaxation, 0.42 eV is the correction for the cell's size, mostly for the ions' polarisation beyond it. The motion and its forces are only those within the cell. By the forces that set off that motion, the phonons' mean energy is 52 meV, and so the Huang–Rhys factor is 27. That makes the band 0.64 eV wide at half its height in the cold, and 0.73 eV at 300 K. The two states' parabolas cross 1.4 eV up, which is the classical barrier to capture without light. Any error in HSE06's gap passes into these energies. Stiff modes rule the phonons' mean energy, so the Huang–Rhys factor is a lower bound. The electron is taken from its band's edge, though by this method it first traps itself in this crystal, by 0.31 eV, which would lower the zero-phonon line by as much. In our tests in GaN, this method's emission peaks were 0.15 to 0.9 eV too low.", "By this method a hole also traps itself in the perfect crystal, by 0.78 eV, so no more than the rest of its depth binds it to the defect.", "O₂ is taken as no richer than at 1000 K and 1 bar, and all else is at 0 K. With the Fermi level less than 1.81 eV below the conduction-band bottom its energy is below zero, so it would form until it had pushed the Fermi level back. No growth is in equilibrium with so unstable a crystal. Its own atoms' chemical potentials are on average 0.06 eV higher than those that are used, and one element's may be many times that, which would shift the formation energies, but not the levels.", "Only the nearest neighbours are listed, so longer bonds may be left out. HSE06 often makes so wide a gap too narrow, by a few tenths of an eV or, in the widest, by over 2 eV, so levels may lie further from one edge or both than is given, and one just inside the true gap may be missed. The edges' error also passes into the formation energies of charged states, and of those with a shallow or localised carrier.", "The remaining notes are on the crystal's structure and ground state.", "Learned potentials relaxed some other structures of this formula and put them higher, and DFT didn't calculate them, so one may still be lower."]}, "run_times": {"this_property": ["Our DFT code, r²SCAN single point (13 atoms, 60 k-points): 6 s on 4 vCPUs (Intel Xeon Platinum 8488C).", "Our DFT code, HSE06 single point with band energies (13 atoms, 30 k-points, bands at 6 k-points): 40 s on 16 vCPUs (AMD EPYC).", "Our DFT code, r²SCAN single point with band energies (13 atoms, 135 k-points, bands at 4 k-points): 13 s on 4 vCPUs (Intel Xeon 6975P-C).", "Our DFT code, r²SCAN DFPT Γ-point phonons, permittivity and Born charges with their ground state (13 atoms, 60 k-points, further k-points of its own for the field's response): 16 s on 16 vCPUs (AMD EPYC).", "pydefect, finite-size charge corrections, 16 runs: 2 to 4 s each on 4 vCPUs (AMD EPYC), summing to 42 s.", "Its runs, timed or not, include those on the perfect crystal, and any on an element, but not those behind its hull of competing phases."]}}